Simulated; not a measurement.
{"material": "ScAu on 4H-SiC(0001)", "family": "contacts to silicon carbide", "design": {"semiconductor": "4H-SiC", "face": "(0001)", "contact": "ScAu"}, "name": "ScAu on 4H-SiC(0001)", "semiconductor": "4H-SiC", "semiconductor_face": "(0001)", "contact": "ScAu", "contact_structure": "relaxed from COD 1510291", "contact_space_group": "Pm-3m", "spin": "none, so any magnetic order is left out", "terminating_element": null, "segregated_element": null, "method": "Periodic cells of alternating semiconductor and contact, each with two interfaces and its own orientation of the contact, which takes the strain. The learned potential PET-MAD chose each cell's endings and arrangement. Our DFT code then relaxed all but the semiconductor's middle in r²SCAN (PAW, 480 eV). A barrier joins r²SCAN's Fermi level to the bulk's HSE06 band edges through the electrostatic potential in that middle, with spin–orbit coupling in the valence edge. It is the named face's, and the interface energy is the mean of that face's and the opposite one's. The interface energy is against the bulk semiconductor and the strained contact, whose strain energy is the learned potential's, at the chemical potentials given, and against the pure element for any added atoms. A relaxation has settled once its forces are under 0.12 eV/Å and the next step promises under 0.03 eV, or once they are under 0.35 eV/Å and two steps have gained under 0.03 eV.", "check_against_measurements": {"summary": "This method failed its comparison with measurements on such contacts. Against 8 published barriers of cleanly laid or reacted contacts on bare 6H-SiC, it was 0.39 eV off (root mean square), and 0.18 eV too high on average. Seven more, on oxygen-covered 3C-SiC, were 0.71 eV too low. Over all 15, the difference between two contacts was 0.51 eV off, which is worse than the 0.41 eV of predicting none, and had the right sign in only 12 of 23 pairs that differ by 0.2 eV or more. Most compounds, and interface energies, are unchecked. The calculated gaps are 0.11 to 0.14 eV under the measured ones in Hara's thesis (Kyoto University). So these values are this method's, and aren't known to be a real contact's.", "properties": {}}, "notes": ["on this polar face the barrier is rough, as the potential's slope in the semiconductor's middle is followed in a straight line to the face", "every interface is clean and at 0 K; the search lets the outer 3 to 4 Å of each crystal mix, which for a reactive metal can take up most or all of the contact, as that may be only 11 Å thick", "the search is short and can miss the lowest arrangement, and the barriers have no image lowering or band bending", "the k-mesh is shifted to leave out the zone's centre, so states at a band's very edge aren't sampled; a negative barrier means that the Fermi level lies in the band, and its size is rough", "VASP supplied the band edges' small steps from the k-mesh to the true extrema, and the spin–orbit shift", "the search could add or remove outer atoms, so the element that meets the contact needn't be the one that usually ends this face"], "electron_barrier_eV": 1.48, "hole_barrier_eV": 1.66, "hse06_band_gap_eV": 3.14, "interface_energy_J_per_m2": 1.59, "values_are": "means over the cells", "cells_without_a_result": 0, "barrier_standard_error_eV": 0.32, "barrier_standard_error_is": "from these cells' scatter", "chemical_potentials_against_the_elements_eV": {"Si": -0.36, "C": -0.36, "Sc": -0.88, "Au": -0.88}, "cells": [{"contact_face": "(111)", "contact_strains_percent": [-1.8, -1.8], "area_angstrom2": 57.4, "formula": "C63Au18Sc19Si65", "electron_barrier_eV": 1.79, "hole_barrier_eV": 1.34, "interface_energy_J_per_m2": 1.67, "rough_electron_barrier_at_the_opposite_face_eV": 2.11, "k_mesh": [4, 4, 1], "largest_force_eV_per_angstrom": 0.106, "relaxation_settled": true, "thickest_mixed_layer_angstrom": 0.3, "contact_atoms": 37, "contact_atoms_over_3.6_angstrom_from_the_semiconductors": 21, "structure_from_the_learned_potential": {"lattice_angstrom": [[-1.538, 7.991, 0.0], [-6.152, -5.327, 0.0], [-0.01, 3.57, 36.308]], "species": ["Au", "Au", "Au", "Sc", "Sc", "Sc", "Au", "Au", "Au", "Sc", "Si", "Si", "Si", "Sc", "C", "C", "C", "C", "C", "C", "C", "Si", "Si", "Si", "Si", "Si", "Si", "Si", "C", "C", "C", "C", "C", "C", "C", "Si", "Si", "Si", "Si", "Si", "Si", "Si", "C", "C", "C", "C", "C", "C", "C", "Si", "Si", "Si", "Si", "Si", "Si", "Si", "C", "C", "C", "C", "C", "C", "C", "Si", "Si", "Si", "Si", "Si", "Si", "Si", "C", "C", "C", "C", "C", "C", "C", "Si", "Si", "Si", "Si", "Si", "Si", "Si", "C", "C", "C", "C", "C", "C", "C", "Si", "Si", "Si", "Si", "Si", "Si", "Si", "C", "C", "C", "C", "C", "C", "C", "Si", "Si", "Si", "Si", "Si", "Si", "Si", "C", "C", "C", "C", "C", "C", "C", "Si", "Si", "Si", "Si", "Si", "Si", "Si", "C", "C", "C", "C", "C", "C", "C", "Si", "Si", "Si", "Si", "Si", "Si", "Sc", "Sc", "Au", "Au", "Au", "Sc", "Sc", "Sc", "Au", "Au", "Au", "Sc", "Sc", "Sc", "Au", "Au", "Au", "Sc", "Sc", "Sc", "Au", "Au", "Au", "Sc", "Sc", "Sc"], "cartesian_positions_angstrom": [[-6.149, -3.557, -16.01], [-3.083, 5.319, -15.625], [-4.615, 0.886, -15.248], [-6.554, -1.251, -14.468], [-1.794, 0.271, -14.465], [-5.494, 3.633, -14.463], [-3.765, -1.524, -13.894], [-2.951, 2.826, -13.896], [-7.129, 1.35, -13.893], [-3.079, 5.322, -12.567], [-6.095, -4.962, -12.211], [-1.248, 2.419, -12.212], [-4.971, -2.802, -12.214], [-4.615, 0.887, -11.913], [-3.079, 5.325, -10.409], [-4.611, 2.61, -10.417], [-3.127, 0.019, -10.416], [-6.112, 0.029, -10.415], [-0.015, 0.019, -10.354], [-1.516, 2.661, -10.354], [-4.63, -2.685, -10.357], [-4.594, 4.383, -9.838], [-1.6, -0.883, -9.836], [-1.504, 4.486, -9.836], [-6.158, 1.779, -9.761], [-3.072, 1.774, -9.762], [-4.619, -0.895, -9.761], [-6.154, -3.554, -9.683], [-4.616, 4.429, -7.903], [-1.546, -0.885, -7.901], [-1.531, 4.441, -7.902], [-6.156, 1.779, -7.861], [-3.071, 1.774, -7.862], [-4.617, -0.895, -7.861], [-6.153, -3.554, -7.823], [-3.072, -1.786, -7.264], [-3.072, 3.558, -7.264], [-1.548, 6.214, -7.264], [-4.614, 0.886, -7.25], [-6.141, 3.55, -7.235], [-1.545, 0.875, -7.235], [-6.158, -1.768, -7.235], [-1.539, 0.884, -5.341], [-3.074, 3.554, -5.357], [-6.154, -1.774, -5.341], [-1.542, 6.215, -5.357], [-3.074, -1.78, -5.356], [-4.613, 0.887, -5.351], [-6.148, 3.551, -5.341], [-6.151, -3.552, -4.727], [-1.54, 4.441, -4.728], [-4.611, -0.889, -4.73], [-6.153, 1.772, -4.73], [-1.539, -0.892, -4.728], [-3.077, 1.777, -4.73], [-4.61, 4.439, -4.728], [-6.152, -3.552, -2.836], [-1.538, 4.44, -2.836], [-4.614, -0.888, -2.836], [-6.152, 1.776, -2.836], [-1.538, -0.888, -2.836], [-3.076, 1.776, -2.836], [-4.614, 4.44, -2.836], [-4.614, -2.664, -2.205], [-6.152, 0.0, -2.205], [-3.076, 0.0, -2.205], [-4.614, 2.664, -2.205], [0.0, 0.0, -2.205], [-1.538, 2.664, -2.205], [-3.076, 5.327, -2.205], [-4.614, -2.664, -0.312], [-6.152, 0.0, -0.312], [-3.076, 0.0, -0.312], [-4.614, 2.664, -0.312], [0.0, 0.0, -0.312], [-1.538, 2.664, -0.312], [-3.076, 5.327, -0.312], [-6.152, -3.552, 0.312], [-1.538, 4.44, 0.312], [-4.614, -0.888, 0.312], [-6.152, 1.776, 0.312], [-1.538, -0.888, 0.312], [-3.076, 1.776, 0.312], [-4.614, 4.44, 0.312], [-6.152, -3.552, 2.199], [-1.538, 4.44, 2.199], [-4.614, -0.888, 2.199], [-6.152, 1.776, 2.199], [-1.538, -0.888, 2.199], [-3.076, 1.776, 2.199], [-4.614, 4.44, 2.199], [-1.538, 0.888, 2.83], [-3.076, 3.552, 2.83], [-6.152, -1.776, 2.83], [-1.538, 6.215, 2.83], [-3.076, -1.776, 2.83], [-4.614, 0.888, 2.83], [-6.152, 3.552, 2.83], [-1.537, 0.889, 4.727], [-3.07, 3.557, 4.726], [-6.147, -1.774, 4.728], [-1.538, 6.213, 4.728], [-3.081, -1.772, 4.725], [-4.615, 0.893, 4.728], [-6.15, 3.547, 4.726], [-6.146, -3.551, 5.346], [-1.529, 4.439, 5.357], [-4.616, -0.878, 5.357], [-6.156, 1.77, 5.357], [-1.541, -0.89, 5.346], [-3.076, 1.782, 5.346], [-4.613, 4.441, 5.34], [-4.612, 4.441, 7.215], [-1.547, -0.9, 7.235], [-3.081, 1.791, 7.236], [-6.134, -3.551, 7.236], [-4.614, -0.868, 7.258], [-6.166, 1.768, 7.258], [-1.52, 4.432, 7.258], [-0.017, -0.0, 7.854], [-3.068, 0.017, 7.854], [-1.527, 2.651, 7.856], [-3.077, 5.297, 7.875], [-4.584, -2.648, 7.876], [-4.638, 2.683, 7.876], [-6.151, 0.002, 7.933], [-4.602, -2.572, 9.717], [-3.005, 5.274, 9.717], [-4.699, 2.632, 9.718], [-0.039, 0.02, 9.77], [-3.043, 0.024, 9.771], [-1.536, 2.623, 9.774], [-6.153, 0.002, 9.915], [-3.194, 1.85, 10.287], [-1.544, -1.023, 10.288], [-6.028, -3.487, 10.29], [-4.56, -0.876, 10.443], [-6.189, 1.82, 10.442], [-1.557, 4.389, 10.444], [-4.612, 4.443, 10.984], [-1.543, 0.891, 11.975], [-6.568, 2.916, 12.76], [-3.437, -1.086, 12.769], [-2.304, 3.525, 12.768], [-4.283, 1.586, 13.476], [-2.3, 6.166, 13.476], [-5.723, -2.401, 13.486], [-4.611, 4.446, 14.341], [-1.554, 0.894, 14.812], [-6.156, 0.01, 14.966], [-3.515, -0.985, 15.629], [-6.622, 2.794, 15.619], [-2.181, 3.543, 15.628], [-2.492, 6.26, 16.508], [-4.115, 1.711, 16.509], [-5.712, -2.611, 16.519], [-6.149, 0.008, 17.631], [-1.548, 0.892, 17.692], [-4.617, 4.454, 17.614], [-3.664, -0.809, 18.733], [-6.688, 2.581, 18.695], [-1.958, 3.59, 18.702], [-2.73, 6.21, 19.623], [-4.037, 1.946, 19.624], [-5.554, -2.795, 19.626]]}, "structure_relaxed_in_r2scan": {"lattice_angstrom": [[-1.538, 7.991, 0.0], [-6.152, -5.327, 0.0], [-0.127, 3.641, 36.259]], "species": ["Au", "Au", "Au", "Sc", "Sc", "Sc", "Au", "Au", "Au", "Sc", "Si", "Si", "Si", "Sc", "C", "C", "C", "C", "C", "C", "C", "Si", "Si", "Si", "Si", "Si", "Si", "Si", "C", "C", "C", "C", "C", "C", "C", "Si", "Si", "Si", "Si", "Si", "Si", "Si", "C", "C", "C", "C", "C", "C", "C", "Si", "Si", "Si", "Si", "Si", "Si", "Si", "C", "C", "C", "C", "C", "C", "C", "Si", "Si", "Si", "Si", "Si", "Si", "Si", "C", "C", "C", "C", "C", "C", "C", "Si", "Si", "Si", "Si", "Si", "Si", "Si", "C", "C", "C", "C", "C", "C", "C", "Si", "Si", "Si", "Si", "Si", "Si", "Si", "C", "C", "C", "C", "C", "C", "C", "Si", "Si", "Si", "Si", "Si", "Si", "Si", "C", "C", "C", "C", "C", "C", "C", "Si", "Si", "Si", "Si", "Si", "Si", "Si", "C", "C", "C", "C", "C", "C", "C", "Si", "Si", "Si", "Si", "Si", "Si", "Sc", "Sc", "Au", "Au", "Au", "Sc", "Sc", "Sc", "Au", "Au", "Au", "Sc", "Sc", "Sc", "Au", "Au", "Au", "Sc", "Sc", "Sc", "Au", "Au", "Au", "Sc", "Sc", "Sc"], "cartesian_positions_angstrom": [[-6.104, -3.566, -15.942], [-3.094, 5.31, -15.604], [-4.596, 0.887, -15.055], [-6.503, -1.285, -14.371], [-1.771, 0.256, -14.429], [-5.489, 3.627, -14.365], [-3.696, -1.576, -13.838], [-2.894, 2.853, -13.895], [-7.131, 1.326, -13.817], [-3.038, 5.299, -12.527], [-6.111, -4.93, -12.198], [-1.237, 2.431, -12.185], [-4.984, -2.8, -12.191], [-4.611, 0.882, -11.885], [-3.081, 5.329, -10.392], [-4.608, 2.624, -10.433], [-3.124, 0.015, -10.422], [-6.127, 0.031, -10.427], [-0.016, 0.028, -10.356], [-1.521, 2.66, -10.346], [-4.638, -2.681, -10.35], [-4.598, 4.395, -9.826], [-1.596, -0.882, -9.825], [-1.514, 4.483, -9.818], [-6.163, 1.788, -9.765], [-3.073, 1.777, -9.756], [-4.624, -0.896, -9.758], [-6.158, -3.55, -9.665], [-4.621, 4.432, -7.901], [-1.549, -0.88, -7.901], [-1.534, 4.443, -7.898], [-6.158, 1.783, -7.87], [-3.076, 1.778, -7.865], [-4.622, -0.891, -7.866], [-6.157, -3.551, -7.817], [-3.075, -1.782, -7.262], [-3.076, 3.561, -7.261], [-1.551, 6.217, -7.263], [-4.619, 0.89, -7.247], [-6.144, 3.553, -7.233], [-1.549, 0.879, -7.232], [-6.162, -1.764, -7.231], [-1.544, 0.885, -5.34], [-3.076, 3.555, -5.356], [-6.156, -1.771, -5.34], [-1.544, 6.217, -5.357], [-3.077, -1.778, -5.357], [-4.617, 0.889, -5.35], [-6.149, 3.552, -5.341], [-6.154, -3.552, -4.725], [-1.542, 4.444, -4.727], [-4.614, -0.888, -4.728], [-6.155, 1.775, -4.727], [-1.542, -0.89, -4.727], [-3.079, 1.779, -4.728], [-4.612, 4.44, -4.727], [-6.152, -3.552, -2.836], [-1.538, 4.44, -2.836], [-4.614, -0.888, -2.836], [-6.152, 1.776, -2.836], [-1.538, -0.888, -2.836], [-3.076, 1.776, -2.836], [-4.614, 4.44, -2.836], [-4.614, -2.664, -2.205], [-6.152, 0.0, -2.205], [-3.076, 0.0, -2.205], [-4.614, 2.664, -2.205], [0.0, 0.0, -2.205], [-1.538, 2.664, -2.205], [-3.076, 5.327, -2.205], [-4.614, -2.664, -0.312], [-6.152, 0.0, -0.312], [-3.076, 0.0, -0.312], [-4.614, 2.664, -0.312], [0.0, 0.0, -0.312], [-1.538, 2.664, -0.312], [-3.076, 5.327, -0.312], [-6.152, -3.552, 0.312], [-1.538, 4.44, 0.312], [-4.614, -0.888, 0.312], [-6.152, 1.776, 0.312], [-1.538, -0.888, 0.312], [-3.076, 1.776, 0.312], [-4.614, 4.44, 0.312], [-6.152, -3.552, 2.199], [-1.538, 4.44, 2.199], [-4.614, -0.888, 2.199], [-6.152, 1.776, 2.199], [-1.538, -0.888, 2.199], [-3.076, 1.776, 2.199], [-4.614, 4.44, 2.199], [-1.538, 0.888, 2.83], [-3.076, 3.552, 2.83], [-6.152, -1.776, 2.83], [-1.538, 6.215, 2.83], [-3.076, -1.776, 2.83], [-4.614, 0.888, 2.83], [-6.152, 3.552, 2.83], [-1.534, 0.886, 4.725], [-3.066, 3.555, 4.725], [-6.143, -1.776, 4.727], [-1.536, 6.21, 4.727], [-3.078, -1.774, 4.724], [-4.612, 0.891, 4.727], [-6.147, 3.545, 4.725], [-6.142, -3.555, 5.343], [-1.524, 4.436, 5.357], [-4.611, -0.88, 5.356], [-6.153, 1.768, 5.356], [-1.537, -0.893, 5.344], [-3.071, 1.78, 5.344], [-4.608, 4.439, 5.342], [-4.603, 4.437, 7.219], [-1.535, -0.902, 7.231], [-3.07, 1.783, 7.231], [-6.129, -3.556, 7.23], [-4.605, -0.872, 7.256], [-6.156, 1.762, 7.256], [-1.512, 4.429, 7.259], [-0.006, -0.004, 7.851], [-3.056, 0.01, 7.852], [-1.518, 2.645, 7.852], [-3.066, 5.298, 7.873], [-4.579, -2.654, 7.867], [-4.625, 2.674, 7.868], [-6.141, -0.004, 7.933], [-4.605, -2.582, 9.715], [-2.981, 5.288, 9.724], [-4.667, 2.614, 9.716], [-0.012, 0.014, 9.761], [-3.03, 0.009, 9.764], [-1.526, 2.624, 9.766], [-6.135, -0.005, 9.932], [-3.165, 1.829, 10.293], [-1.52, -1.006, 10.301], [-6.032, -3.499, 10.288], [-4.544, -0.892, 10.449], [-6.162, 1.817, 10.452], [-1.545, 4.385, 10.456], [-4.598, 4.436, 10.94], [-1.522, 0.899, 12.024], [-6.541, 2.93, 12.719], [-3.438, -1.097, 12.747], [-2.323, 3.538, 12.744], [-4.28, 1.584, 13.484], [-2.289, 6.163, 13.452], [-5.72, -2.398, 13.485], [-4.584, 4.447, 14.297], [-1.684, 0.842, 14.762], [-6.166, 0.004, 14.951], [-3.589, -1.02, 15.659], [-6.67, 2.868, 15.562], [-2.177, 3.526, 15.627], [-2.492, 6.271, 16.45], [-4.222, 1.79, 16.521], [-5.748, -2.644, 16.782], [-6.227, 0.013, 17.619], [-1.679, 0.88, 17.7], [-4.576, 4.494, 17.608], [-3.746, -0.8, 18.805], [-6.723, 2.661, 18.413], [-1.966, 3.546, 18.761], [-2.76, 6.248, 19.602], [-4.152, 2.016, 19.636], [-5.584, -2.823, 19.67]]}}, {"contact_face": "(111)", "contact_strains_percent": [-3.6, -3.6], "area_angstrom2": 73.7, "formula": "C72Au23Sc25Si78", "electron_barrier_eV": 1.16, "hole_barrier_eV": 1.98, "interface_energy_J_per_m2": 1.52, "rough_electron_barrier_at_the_opposite_face_eV": 2.13, "k_mesh": [4, 4, 1], "largest_force_eV_per_angstrom": 0.088, "relaxation_settled": true, "thickest_mixed_layer_angstrom": 0.3, "contact_atoms": 48, "contact_atoms_over_3.6_angstrom_from_the_semiconductors": 28, "structure_from_the_learned_potential": {"lattice_angstrom": [[9.227, 0.0, 0.0], [-4.614, 7.991, 0.0], [-1.852, 2.484, 34.44]], "species": ["Au", "Au", "Au", "Au", "Sc", "Sc", "Sc", "Sc", "Au", "Au", "Au", "Au", "Sc", "Sc", "Sc", "Sc", "Si", "Si", "Si", "Si", "Si", "C", "C", "C", "C", "C", "C", "C", "C", "C", "Si", "Si", "Si", "Si", "Si", "Si", "Si", "Si", "Si", "C", "C", "C", "C", "C", "C", "C", "C", "C", "Si", "Si", "Si", "Si", "Si", "Si", "Si", "Si", "Si", "C", "C", "C", "C", "C", "C", "C", "C", "C", "Si", "Si", "Si", "Si", "Si", "Si", "Si", "Si", "Si", "C", "C", "C", "C", "C", "C", "C", "C", "C", "Si", "Si", "Si", "Si", "Si", "Si", "Si", "Si", "Si", "C", "C", "C", "C", "C", "C", "C", "C", "C", "Si", "Si", "Si", "Si", "Si", "Si", "Si", "Si", "Si", "C", "C", "C", "C", "C", "C", "C", "C", "C", "Si", "Si", "Si", "Si", "Si", "Si", "Si", "Si", "Si", "C", "C", "C", "C", "C", "C", "C", "C", "C", "Si", "Si", "Si", "Si", "Si", "Si", "Si", "Si", "Si", "C", "C", "C", "C", "C", "C", "C", "C", "C", "Si", "Si", "Si", "Si", "Si", "Si", "Si", "Si", "Si", "Sc", "Au", "Au", "Au", "Sc", "Si", "Sc", "Sc", "Sc", "Au", "Au", "Au", "Au", "Sc", "Sc", "Sc", "Sc", "Au", "Au", "Au", "Au", "Sc", "Sc", "Sc", "Sc", "Au", "Au", "Au", "Au", "Sc", "Sc", "Sc", "Sc"], "cartesian_positions_angstrom": [[1.4, 7.906, -13.184], [-1.073, 3.867, -13.979], [-3.232, 7.884, -13.858], [3.559, 3.851, -13.116], [-0.923, 6.492, -12.837], [3.788, 6.688, -12.506], [6.088, 2.578, -12.505], [1.024, 2.472, -12.374], [6.104, 5.285, -12.046], [3.599, 1.167, -11.824], [1.411, 5.328, -11.664], [7.968, 1.065, -11.1], [-3.115, 7.42, -10.162], [-1.278, 4.274, -10.137], [4.352, 4.291, -10.146], [0.571, 7.545, -10.063], [3.288, 6.875, -9.808], [6.104, 2.135, -9.772], [2.814, 1.958, -9.658], [1.586, 4.065, -9.637], [0.349, 1.965, -9.587], [-3.077, 7.116, -7.92], [-1.522, 4.438, -7.908], [0.005, 7.111, -7.927], [4.597, 4.428, -7.89], [3.07, 7.092, -7.908], [6.149, 1.775, -7.892], [1.534, 4.422, -7.794], [3.063, 1.776, -7.795], [0.011, 1.783, -7.771], [-1.535, 6.222, -7.337], [4.645, 6.194, -7.304], [6.152, 3.593, -7.298], [1.512, 6.224, -7.269], [7.685, 0.88, -7.272], [4.611, 0.864, -7.255], [1.541, 0.841, -7.2], [3.11, 3.567, -7.197], [-0.038, 3.575, -7.194], [1.54, 6.215, -5.362], [4.617, 0.889, -5.354], [3.077, 3.55, -5.316], [4.615, 6.216, -5.369], [7.684, 0.882, -5.368], [6.154, 3.551, -5.365], [-1.535, 6.218, -5.379], [1.539, 0.88, -5.317], [-0.005, 3.555, -5.315], [3.081, 7.097, -4.737], [6.152, 1.782, -4.735], [4.622, 4.443, -4.735], [-3.072, 7.09, -4.736], [-0.004, 1.772, -4.723], [-1.547, 4.45, -4.735], [-0.005, 7.099, -4.74], [3.078, 1.772, -4.718], [1.538, 4.442, -4.719], [3.076, 7.103, -2.836], [6.152, 1.776, -2.836], [4.614, 4.44, -2.836], [-3.076, 7.103, -2.836], [0.0, 1.776, -2.836], [-1.538, 4.44, -2.836], [0.0, 7.103, -2.836], [3.076, 1.776, -2.836], [1.538, 4.44, -2.836], [0.0, 0.0, -2.205], [7.69, 2.664, -2.205], [6.152, 5.327, -2.205], [-1.538, 7.991, -2.205], [1.538, 2.664, -2.205], [0.0, 5.327, -2.205], [1.538, 7.991, -2.205], [4.614, 2.664, -2.205], [3.076, 5.327, -2.205], [0.0, 0.0, -0.312], [7.69, 2.664, -0.312], [6.152, 5.327, -0.312], [-1.538, 7.991, -0.312], [1.538, 2.664, -0.312], [0.0, 5.327, -0.312], [1.538, 7.991, -0.312], [4.614, 2.664, -0.312], [3.076, 5.327, -0.312], [3.076, 7.103, 0.312], [6.152, 1.776, 0.312], [4.614, 4.44, 0.312], [-3.076, 7.103, 0.312], [0.0, 1.776, 0.312], [-1.538, 4.44, 0.312], [0.0, 7.103, 0.312], [3.076, 1.776, 0.312], [1.538, 4.44, 0.312], [3.076, 7.103, 2.199], [6.152, 1.776, 2.199], [4.614, 4.44, 2.199], [-3.076, 7.103, 2.199], [0.0, 1.776, 2.199], [-1.538, 4.44, 2.199], [0.0, 7.103, 2.199], [3.076, 1.776, 2.199], [1.538, 4.44, 2.199], [1.538, 6.215, 2.83], [4.614, 0.888, 2.83], [3.076, 3.552, 2.83], [4.614, 6.215, 2.83], [7.69, 0.888, 2.83], [6.152, 3.552, 2.83], [-1.538, 6.215, 2.83], [1.538, 0.888, 2.83], [0.0, 3.552, 2.83], [1.54, 6.218, 4.728], [4.615, 0.893, 4.729], [3.08, 3.549, 4.729], [4.62, 6.222, 4.729], [7.693, 0.897, 4.729], [6.15, 3.556, 4.725], [-1.54, 6.213, 4.735], [1.537, 0.886, 4.739], [-0.004, 3.549, 4.735], [3.082, 7.112, 5.336], [6.155, 1.784, 5.342], [4.617, 4.446, 5.34], [-3.072, 7.102, 5.366], [0.002, 1.776, 5.365], [-1.545, 4.435, 5.356], [-0.003, 7.107, 5.338], [3.074, 1.772, 5.351], [1.539, 4.435, 5.334], [3.087, 7.121, 7.224], [1.538, 4.43, 7.219], [-0.007, 7.108, 7.226], [4.615, 4.452, 7.234], [6.157, 1.792, 7.24], [3.072, 1.766, 7.25], [-1.551, 4.43, 7.268], [-3.067, 7.099, 7.286], [0.007, 1.776, 7.284], [3.064, 5.342, 7.813], [1.536, 7.998, 7.818], [4.602, 2.673, 7.837], [0.004, 5.328, 7.823], [1.553, 2.667, 7.889], [-4.604, 7.987, 7.896], [-1.533, 2.654, 7.905], [6.142, 5.325, 7.904], [-1.528, 7.992, 7.906], [3.03, 5.368, 9.679], [6.135, 0.017, 9.688], [4.574, 2.686, 9.712], [0.001, 5.328, 9.686], [-4.592, 7.974, 9.829], [1.568, 2.67, 9.825], [6.12, 5.316, 9.859], [-1.516, 7.984, 9.862], [7.699, 2.635, 9.864], [6.078, 1.777, 10.348], [4.504, 4.442, 10.367], [3.048, 7.124, 10.359], [-1.511, 4.456, 10.372], [1.528, 4.474, 10.385], [0.05, 7.069, 10.391], [3.12, 1.78, 10.486], [0.068, 1.747, 10.467], [-3.059, 7.099, 10.519], [7.763, 2.636, 12.452], [1.895, 7.976, 12.539], [3.341, 5.25, 12.572], [-0.102, 5.194, 12.503], [6.103, 5.078, 12.579], [5.148, 2.213, 12.656], [-1.225, 7.961, 12.863], [1.827, 2.829, 12.885], [-4.512, 7.95, 12.904], [1.651, 6.205, 14.659], [4.03, 2.377, 14.854], [-0.378, 2.166, 14.906], [-2.888, 6.485, 14.908], [6.456, 0.974, 15.242], [-0.684, 4.884, 15.177], [4.061, 5.142, 15.442], [1.815, 0.999, 15.781], [4.121, 7.716, 16.827], [6.316, 3.637, 16.58], [-0.452, 7.615, 16.185], [1.739, 3.723, 16.213], [3.961, 2.325, 17.647], [1.536, 6.194, 17.533], [-0.452, 2.608, 17.75], [-2.54, 6.295, 17.722], [6.369, 1.008, 18.121], [4.129, 5.076, 18.313], [1.701, 0.978, 18.8], [-0.484, 5.066, 19.293], [2.005, 3.837, 19.811], [-0.263, 7.831, 19.825], [6.22, 3.543, 19.666], [3.785, 7.601, 19.605]]}, "structure_relaxed_in_r2scan": {"lattice_angstrom": [[9.227, 0.0, 0.0], [-4.614, 7.991, 0.0], [-1.897, 2.4, 34.397]], "species": ["Au", "Au", "Au", "Au", "Sc", "Sc", "Sc", "Sc", "Au", "Au", "Au", "Au", "Sc", "Sc", "Sc", "Sc", "Si", "Si", "Si", "Si", "Si", "C", "C", "C", "C", "C", "C", "C", "C", "C", "Si", "Si", "Si", "Si", "Si", "Si", "Si", "Si", "Si", "C", "C", "C", "C", "C", "C", "C", "C", "C", "Si", "Si", "Si", "Si", "Si", "Si", "Si", "Si", "Si", "C", "C", "C", "C", "C", "C", "C", "C", "C", "Si", "Si", "Si", "Si", "Si", "Si", "Si", "Si", "Si", "C", "C", "C", "C", "C", "C", "C", "C", "C", "Si", "Si", "Si", "Si", "Si", "Si", "Si", "Si", "Si", "C", "C", "C", "C", "C", "C", "C", "C", "C", "Si", "Si", "Si", "Si", "Si", "Si", "Si", "Si", "Si", "C", "C", "C", "C", "C", "C", "C", "C", "C", "Si", "Si", "Si", "Si", "Si", "Si", "Si", "Si", "Si", "C", "C", "C", "C", "C", "C", "C", "C", "C", "Si", "Si", "Si", "Si", "Si", "Si", "Si", "Si", "Si", "C", "C", "C", "C", "C", "C", "C", "C", "C", "Si", "Si", "Si", "Si", "Si", "Si", "Si", "Si", "Si", "Sc", "Au", "Au", "Au", "Sc", "Si", "Sc", "Sc", "Sc", "Au", "Au", "Au", "Au", "Sc", "Sc", "Sc", "Sc", "Au", "Au", "Au", "Au", "Sc", "Sc", "Sc", "Sc", "Au", "Au", "Au", "Au", "Sc", "Sc", "Sc", "Sc"], "cartesian_positions_angstrom": [[1.472, 7.956, -13.094], [-0.979, 3.937, -13.867], [-3.147, 7.934, -13.757], [3.592, 3.88, -13.119], [-0.84, 6.562, -12.763], [3.842, 6.687, -12.498], [6.123, 2.648, -12.491], [1.121, 2.544, -12.354], [6.188, 5.347, -12.026], [3.742, 1.245, -11.715], [1.511, 5.407, -11.574], [8.037, 1.112, -11.14], [-3.138, 7.43, -10.142], [-1.265, 4.276, -10.118], [4.34, 4.276, -10.171], [0.581, 7.548, -9.993], [3.285, 6.906, -9.821], [6.126, 2.123, -9.794], [2.756, 1.942, -9.638], [1.538, 4.055, -9.622], [0.335, 1.965, -9.567], [-3.087, 7.114, -7.917], [-1.534, 4.426, -7.905], [-0.004, 7.104, -7.903], [4.592, 4.426, -7.905], [3.064, 7.088, -7.923], [6.139, 1.776, -7.911], [1.526, 4.415, -7.788], [3.053, 1.774, -7.79], [0.008, 1.781, -7.76], [-1.547, 6.214, -7.335], [4.637, 6.189, -7.305], [6.14, 3.589, -7.294], [1.506, 6.219, -7.264], [7.675, 0.877, -7.277], [4.602, 0.861, -7.253], [1.536, 0.835, -7.185], [3.108, 3.567, -7.195], [-0.047, 3.573, -7.179], [1.538, 6.212, -5.359], [4.614, 0.889, -5.354], [3.075, 3.549, -5.316], [4.61, 6.213, -5.37], [7.679, 0.88, -5.371], [6.148, 3.548, -5.365], [-1.542, 6.213, -5.378], [1.537, 0.879, -5.311], [-0.008, 3.553, -5.308], [3.078, 7.095, -4.737], [6.148, 1.78, -4.735], [4.618, 4.442, -4.731], [-3.075, 7.088, -4.732], [-0.007, 1.77, -4.721], [-1.551, 4.448, -4.731], [-0.009, 7.096, -4.741], [3.076, 1.773, -4.717], [1.536, 4.441, -4.718], [3.076, 7.103, -2.836], [6.152, 1.776, -2.836], [4.614, 4.44, -2.836], [-3.076, 7.103, -2.836], [0.0, 1.776, -2.836], [-1.538, 4.44, -2.836], [0.0, 7.103, -2.836], [3.076, 1.776, -2.836], [1.538, 4.44, -2.836], [0.0, 0.0, -2.205], [7.69, 2.664, -2.205], [6.152, 5.327, -2.205], [-1.538, 7.991, -2.205], [1.538, 2.664, -2.205], [0.0, 5.327, -2.205], [1.538, 7.991, -2.205], [4.614, 2.664, -2.205], [3.076, 5.327, -2.205], [0.0, 0.0, -0.312], [7.69, 2.664, -0.312], [6.152, 5.327, -0.312], [-1.538, 7.991, -0.312], [1.538, 2.664, -0.312], [0.0, 5.327, -0.312], [1.538, 7.991, -0.312], [4.614, 2.664, -0.312], [3.076, 5.327, -0.312], [3.076, 7.103, 0.312], [6.152, 1.776, 0.312], [4.614, 4.44, 0.312], [-3.076, 7.103, 0.312], [0.0, 1.776, 0.312], [-1.538, 4.44, 0.312], [0.0, 7.103, 0.312], [3.076, 1.776, 0.312], [1.538, 4.44, 0.312], [3.076, 7.103, 2.199], [6.152, 1.776, 2.199], [4.614, 4.44, 2.199], [-3.076, 7.103, 2.199], [0.0, 1.776, 2.199], [-1.538, 4.44, 2.199], [0.0, 7.103, 2.199], [3.076, 1.776, 2.199], [1.538, 4.44, 2.199], [1.538, 6.215, 2.83], [4.614, 0.888, 2.83], [3.076, 3.552, 2.83], [4.614, 6.215, 2.83], [7.69, 0.888, 2.83], [6.152, 3.552, 2.83], [-1.538, 6.215, 2.83], [1.538, 0.888, 2.83], [0.0, 3.552, 2.83], [1.533, 6.218, 4.724], [4.61, 0.893, 4.728], [3.074, 3.55, 4.726], [4.61, 6.22, 4.729], [7.683, 0.897, 4.728], [6.143, 3.555, 4.727], [-1.545, 6.212, 4.732], [1.53, 0.887, 4.736], [-0.011, 3.551, 4.73], [3.071, 7.114, 5.337], [6.146, 1.785, 5.352], [4.608, 4.446, 5.347], [-3.079, 7.101, 5.359], [-0.008, 1.779, 5.357], [-1.553, 4.435, 5.355], [-0.009, 7.108, 5.336], [3.069, 1.774, 5.35], [1.531, 4.437, 5.33], [3.064, 7.125, 7.222], [1.522, 4.435, 7.206], [-0.019, 7.11, 7.219], [4.594, 4.455, 7.243], [6.136, 1.794, 7.254], [3.061, 1.771, 7.242], [-1.565, 4.431, 7.264], [-3.08, 7.1, 7.268], [-0.011, 1.779, 7.264], [3.038, 5.35, 7.823], [1.514, 8.0, 7.838], [4.579, 2.679, 7.866], [-0.01, 5.329, 7.816], [1.535, 2.671, 7.873], [-4.619, 7.99, 7.88], [-1.546, 2.654, 7.909], [6.126, 5.329, 7.905], [-1.542, 7.993, 7.894], [2.996, 5.382, 9.69], [6.107, 0.026, 9.717], [4.545, 2.699, 9.75], [-0.022, 5.322, 9.674], [-4.612, 7.981, 9.784], [1.541, 2.673, 9.774], [6.101, 5.327, 9.857], [-1.541, 7.986, 9.825], [7.684, 2.635, 9.869], [6.048, 1.793, 10.393], [4.47, 4.47, 10.382], [3.037, 7.146, 10.387], [-1.533, 4.455, 10.372], [1.499, 4.463, 10.406], [0.013, 7.058, 10.402], [3.057, 1.776, 10.502], [0.074, 1.734, 10.458], [-3.085, 7.129, 10.506], [7.86, 2.707, 12.469], [2.063, 7.957, 12.585], [3.4, 5.316, 12.603], [-0.01, 5.296, 12.518], [6.128, 5.104, 12.537], [5.3, 2.089, 12.773], [-1.205, 7.987, 12.894], [1.895, 2.909, 13.02], [-4.435, 7.976, 13.056], [1.754, 6.186, 14.755], [4.045, 2.313, 14.884], [-0.313, 2.166, 14.951], [-2.784, 6.42, 14.921], [6.517, 0.978, 15.347], [-0.566, 4.884, 15.233], [4.149, 5.083, 15.448], [1.872, 0.953, 15.816], [4.153, 7.691, 16.814], [6.391, 3.632, 16.613], [-0.383, 7.605, 16.264], [1.854, 3.688, 16.35], [4.021, 2.271, 17.695], [1.599, 6.2, 17.599], [-0.419, 2.587, 17.791], [-2.515, 6.264, 17.762], [6.431, 0.999, 18.197], [4.156, 5.027, 18.284], [1.696, 0.934, 18.811], [-0.452, 5.028, 19.325], [2.04, 3.773, 19.818], [-0.279, 7.812, 19.833], [6.245, 3.545, 19.736], [3.859, 7.558, 19.6]]}}], "notes_on_the_results": {"notes": ["the chemical potentials given are in the middle of the range that the two crystals allow; the search could add or remove atoms at those, as if from a reservoir, and the interface energy includes what that gained; had the two crystals been their only source, with pure elements left over, the same cells would give about 1.9 J/m², or less if those elements reacted in turn"]}, "run_times": ["structure search with the learned potential PET-MAD, 2 runs (165 to 198 atoms): 767 to 1,027 s each on 16 vCPUs (AMD EPYC, Intel Xeon).", "r²SCAN relaxation in our DFT code, 2 runs (165 to 198 atoms): 194 to 333 s each on 16 vCPUs (Intel Xeon).", "r²SCAN single point in our DFT code (165 atoms): 540 s on 16 vCPUs (AMD EPYC).", "r²SCAN single point in our DFT code (198 atoms): 795 s on 16 vCPUs (Intel Xeon)."]}